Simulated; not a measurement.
{"formula": "BaCo4Sb2O12", "space_group": "I4/m", "property": "refractive index and optical absorption", "method": {"name": "r²SCAN+U by independent particles, moved to HSE06's gap, without excitons, local fields, phonons or spin–orbit coupling", "program": "dft"}, "notes": ["If p, d or f levels of Sb form a band edge, spin–orbit coupling mixes them, which can brighten a weak or forbidden transition, though not one that parity forbids, and can shrink the spread between polarisations.", "The onsets share the error of HSE06's gap. In our tests on eight compounds of Cr, Fe, Co or Ni without moments, HSE06's gap was always wider than the measured one, by 0.5 to 2.3 eV, about as much as it lay above plain r²SCAN's.", "Coordinates of k are in the reciprocal axes of the conventional cell.", "The remaining notes are on the crystal's structure and ground state.", "In a compound of low-spin Fe, Co or Ni without moments, the gap in r²SCAN+U can be too wide as well as too narrow."], "caution": "Some of these results are doubtful; see the notes after them.", "structure": {"cell": {"a": 9.834, "c": 8.823}, "sites": [["Ba", "4e", 0, 0, 0.2115], ["Co", "16i", 0.1522, 0.3292, 0.1662], ["Sb", "8h", 0.1601, 0.6463, 0], ["O", "8h", 0.1486, 0.1983, 0], ["O", "8h", 0.1594, 0.4492, 0], ["O", "16i", 0.0402, 0.6708, 0.1741], ["O", "16i", 0.1554, 0.2006, 0.332]], "relaxed_in": "r²SCAN+U (U = 2.3 eV on Co)", "starting_structure": "a guess, made by putting other elements into another crystal's structure, and relaxing or resizing it with learned potentials"}, "values": {"refractive_index_at_long_wavelengths": 2.15, "electronic_permittivity": 4.6, "refractive_index_at_589_nm": 2.22, "refractive_index_at_589_nm_by_polarisation": {"across c": 2.18, "along c": 2.29}, "birefringence_at_long_wavelengths": 0.106, "birefringence_at_589_nm": 0.115, "abbe_number": 22, "onset_of_direct_absorption_at_1_per_μm_eV": 3.79, "onset_above_band_gap_eV": 0.06, "onset_of_direct_absorption_at_10_per_μm_eV": 4.29, "direct_absorption_at_589_nm_per_μm": 0, "efficiency_of_an_ideal_solar_cell_0.5_μm_thick_by_direct_absorption_percent": 0.3}, "ground_state": {"method": "r²SCAN+U", "program": "dft", "energy_above_hull_meV_per_atom": 7, "magnetic_order": "none"}, "notes_on_the_results": {"notes": ["The shift to HSE06's gap, of 1.37 eV, is probably set by d or f levels. It would then be false for the other transitions, and this spectrum far from the real one.", "Every transition is moved up by 1.37 eV, which makes the least direct gap 3.75 eV, as in HSE06. The band gap in HSE06 is 3.73 eV, and without phonons nothing is absorbed between the two.", "The transition across r²SCAN+U's least direct gap, at a point near k = (0.37, 0.5, 0), is weak: its Kane energy 2|p|²/m is 0.03 eV, as a mean over polarisations (0.04 across c and 0.00 along c). The first transition at that point whose mean Kane energy is 1 eV or more lies 2.20 eV higher.", "Some polarisation reaches 1 per μm at 3.77 eV, and at 3.94 eV all of them do, a spread of 0.17 eV. By axis, it is first reached at 3.77 eV across c and 3.94 eV along c.", "Up to 11 eV, the mean ε₂, smoothed by 0.1 eV, has a peak of 5.9 at 7.5 eV.", "If this gap lies between the filled and the empty d levels of Co, HSE06 may overstate it, since in pyrite it sets such levels over 1 eV farther apart than GW does (Zhang and Jiang, 2021, Front. Chem. 9, 747972). The onsets would then be too high, and the index too low."], "on_the_method": {"known_error": "In our test on pyrite, in which so large a shift was set by d levels, this method put the edge of absorption over 1 eV too high."}}, "run_times": {"this_property": ["HSE06 single point with band energies (38 atoms, 3×3×3 k-mesh, bands at 7 k-points): 76 s on 16 vCPUs (AMD EPYC).", "r²SCAN+U single point with independent-particle optics (38 atoms, 96 k-points, 48-point k-mesh for the optics, 329 bands, k·p interpolation between the k-points): 69 s on 16 vCPUs (AMD EPYC).", "r²SCAN+U single point with independent-particle optics (38 atoms, 96 k-points, 1 k-point for the optics, 101 empty bands): 37 s on 16 vCPUs (AMD EPYC).", "Together these used 49 vCPU-minutes."]}}